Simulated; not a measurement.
{"formula": "Li2YScTe4", "space_group": "P2/m", "property": "orbital make-up of the electronic states", "method": {"name": "r²SCAN+rVV10, with Löwdin's projections of the states", "program": "our DFT code", "known_error": "In our tests on 61 crystals, our DFT code and VASP agreed within 0.05 eV on a centre and 1 point on a share nine times in ten, but another choice of orbitals often changes a share by 10 to 60% of itself, and typically moves a centre by 0.1 eV, or by 0.3 for an early metal's d and 0.7 for a metal's p."}, "notes": ["Our DFT code projects the states on free atoms' orbitals, made orthogonal by Löwdin's method, and our own script averages over energy, so counts and shares are approximate.", "A shell's centre is the mean energy of the middle 80% of its filled states, over all its element's atoms, and its marks are the means around their 10% and 90% points. Its count includes its share of the bonds, so a formally empty shell has one too.", "Energies are from the valence-band top, and states are counted down to −17 eV. A shell may have gaps between its marks, so its centre is a mean and needn't be a level. Weight in a distant band can pull a mark far out, and the centre too.", "The shares of the highest filled and the lowest empty state are means over any states that are degenerate with them. Those within 0.3 eV can differ, since a flatter band nearby can outweigh that state.", "The rest of the states lies in shells that aren't named, such as most elements' outer s, or in no orbital, as between the atoms. Most metals' empty p shells aren't projected on, so their neighbours' counts and shares take in part of that weight.", "The d shells of Y and Sc are wide enough to take in part of the neighbours' states, so their weight in the filled states can be too high.", "These states are calculated without spin–orbit coupling, which would split Te 5p.", "The remaining notes are on the crystal's structure and ground state.", "Without spin–orbit coupling, a narrow gap in r²SCAN+rVV10 of a compound of Sb, Te, Hg or Tl can be too wide as well as too narrow.", "With spin–orbit coupling a gap in r²SCAN+rVV10 is usually too narrow, so it needn't be nearer the real one than the gap without."], "values": {"filled_shells": {"Y 4d": {"electrons_per_atom": 1.9, "centre_eV": null, "lower_mark_eV": null, "upper_mark_eV": -1.2}, "Sc 3d": {"electrons_per_atom": 1.6, "centre_eV": -2.19, "lower_mark_eV": null, "upper_mark_eV": -1.2}, "Te 5s": {"electrons_per_atom": 1.7, "centre_eV": -10.6, "lower_mark_eV": -11.1, "upper_mark_eV": -9.6}, "Te 5p": {"electrons_per_atom": 4.8, "centre_eV": -2.19, "lower_mark_eV": -3.6, "upper_mark_eV": -0.9}}, "shares_within_0.3_eV_of_the_valence_band_top_percent": {"Te 5p": 95, "Sc 3d": 2, "Y 4d": 2, "the rest": 2}, "shares_within_0.3_eV_of_the_conduction_band_bottom_percent": {"Sc 3d": 59, "Y 4d": 26, "Te 5p": 7, "the rest": 8}, "shares_of_the_highest_filled_state_percent": {"Te 5p": 98, "the rest": 2}, "shares_of_the_lowest_empty_state_percent": {"Sc 3d": 58, "Y 4d": 28, "Te 5p": 5, "the rest": 8}}, "structure": {"cell": {"a": 7.344, "b": 4.235, "c": 7.388, "beta": 109.28}, "sites": [["Li", "1a", 0, 0, 0], ["Li", "1e", 0.5, 0.5, 0], ["Y", "1f", 0, 0.5, 0.5], ["Sc", "1g", 0.5, 0, 0.5], ["Te", "2m", 0.261, 0, 0.7526], ["Te", "2n", 0.2615, 0.5, 0.254]], "relaxed_in": "r²SCAN+rVV10", "starting_structure": "a calculated one from the Alexandria database"}, "ground_state": {"method": "r²SCAN+rVV10", "program": "our DFT code", "energy_above_hull_meV_per_atom": 16, "magnetic_order": "none"}, "notes_on_the_results": {"notes": ["Part of Y 4d lies far down, among the s bands, which pull its lower mark down to −9.2 eV, and can pull its centre too, which comes out at −2.87 eV, so neither is given as a value.", "Part of Sc 3d lies far down, among the s bands, which pull its lower mark down to −6.5 eV, so that isn't given as a value."]}, "run_times": {"this_property": ["Our DFT code, r²SCAN+rVV10 single point with density of states (8 atoms, 175 k-points, 832-point k-mesh for the density of states): 25 s on 16 vCPUs (Intel Xeon)."]}}